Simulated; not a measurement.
{"formula": "Gd4VO4Se4", "space_group": "C2/m", "property": "band gap", "method": {"name": "HSE06, without phonons or spin–orbit coupling", "program": "dft", "known_error": "In our tests on 44 magnetic insulators of 3d metals, HSE06 missed the measured gap, mostly an edge of absorption, by 0.7 eV on average, and was usually too wide."}, "notes": ["The least direct gap is taken within one spin.", "HSE06's band edges were sought on its k-mesh, at points where the ground state's bands lie at or near their edges, and where its own levels pointed to a narrower gap. So a place that symmetry doesn't fix is usually taken from those bands, and is only rough.", "HSE06 can hold up moments and open a false gap in a compound that is really a metal, as many with one d electron or a mixed valence are.", "HSE06 with spin–orbit coupling isn't set up here for magnets.", "Coordinates of k are in the reciprocal axes of the conventional cell.", "The remaining notes are on the crystal's structure and ground state.", "r²SCAN can choose the wrong magnetic order, or give one to a crystal that really has none."], "caution": "The crystal's structure or ground state is in some doubt; see the notes after the results.", "values": {"band_gap_eV": 1.84, "gap_type": "indirect", "valence_top_at": "near k = (1, 0.1, 0)", "conduction_bottom_at": "zone-boundary point k = (0.5, 0.5, −0.5)", "least_direct_gap_eV": 1.88, "least_direct_gap_at": "near k = (1, 0.06, 0)", "band_gap_with_spin_orbit_eV": null}, "structure": {"cell": {"a": 15.911, "b": 3.774, "c": 9.574, "beta": 118.22}, "sites": [["Gd", "4i", 0.2228, 0, 0.3226], ["Gd", "4i", 0.4757, 0, 0.6705], ["V", "2a", 0, 0, 0], ["O", "4i", 0.0503, 0, 0.2162], ["O", "4i", 0.318, 0, 0.5917], ["Se", "4i", 0.1161, 0, 0.6327], ["Se", "4i", 0.3812, 0, 0.9836]], "relaxed_in": "r²SCAN", "starting_structure": "a calculated one from the Open Quantum Materials Database"}, "ground_state": {"method": "r²SCAN", "program": "dft", "energy_above_hull_meV_per_atom": 0, "band_gap_eV": 0.92, "magnetic_order": "ferrimagnetic", "kind_of_order_is_decided_in_this_method": false}, "notes_on_the_results": {"notes": ["Both edges belong to the majority spin.", "The remaining notes are on the crystal's structure and ground state.", "The magnetic order is undecided, since the lowest states are too close to rank with confidence."]}, "run_times": {"this_property": ["HSE06 single point with band energies (13 atoms, 36 k-points, bands at 11 k-points, spin-polarised): 54 s on 16 vCPUs (Intel Xeon)."]}}